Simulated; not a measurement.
{"property": "binding energies and charge levels of a defect pair", "host": "silicon", "formula": "Si", "space_group": "Fd-3m", "defect": "P on a site of Si next to a vacancy of Si", "symbol": "P_Si–v_Si", "method": "The defects' values and the gaps are calculated by DFT, and not measured. The main ones are the hybrid HSE06's, with r²SCAN's beside them where those were obtained. The program is the DFT code, a plane-wave PAW code, at 420 eV, with one mean-value k-point in each supercell. In every functional the cell is held at r²SCAN's lattice, and the host's sites and the distances between them are r²SCAN's. At each charge r²SCAN relaxed many starts in the small cell (sites, bonds made or broken, spins and random moves), and the best of those in the main cell. HSE06 then relaxed the best few at the charges that might be stable, with further starts where a carrier might settle on one atom. In the main cell the lowest states' energies add r²SCAN's change from that k-point to a 2×2×2 mesh. Charged cells have Kumagai and Oba's correction (Phys. Rev. B 89, 195205), by our own code, with the static permittivity. Band edges are the perfect crystal's in the same functional, a hybrid's from a coarse mesh plus r²SCAN's change to a fine one, and they aren't shifted to the measured gap. As a check of the size, r²SCAN's lowest structures were relaxed again in the large cell. There is no spin–orbit coupling, dispersion term or vibrational energy. Each run's spin is collinear and fixed. Open shells with no net spin were tried only on dangling bonds in a covalent crystal, or where some moments had turned over by themselves. Holes on separate anions were mostly tried only with parallel spins, so their net spin is undecided.", "known_error": "Against 60 measured levels of pairs, most of them in Si and none a deep one in an oxide, this method's HSE06 missed by 0.09 eV on average and by at most 0.42, so close levels or spins may be in the wrong order, and 14 of the 60 came out metastable or at or beyond a band's edge. Against 18 measured binding energies HSE06 missed by 0.21 eV on average and by at most 0.74, nearly always binding too strongly. Other functionals' values weren't checked against measurements. Levels in wide-gap oxides and nitrides are probably less sure, since they move with the share of exact exchange. The large cell moved about 95% of r²SCAN's levels and bindings by 0.09 eV or less, though it tends to move a layered host's further. Searching 61 defects again, with three times the random moves, found a lower state in HSE06 for 5 of them, by 0.2 to 0.5 eV, and at 7 of 183 stable charges.", "definitions": "The two parts are nearest neighbours of their kinds of site, and an interstitial lies beside its partner or on an atom beside it. A binding energy is the separate parts' energy less the pair's, so it's positive where they attract. At a fixed charge the parts share it in the cheapest way that their counted states allow, which may leave a hole (h⁺) or an electron (e⁻) to the crystal. At a given Fermi level each has its own stable charge, and electrons come and go at that level. A neutral defect is the lowest of its neutral state and its charged ones with their carriers given to the crystal, at the band's edge or self-trapped. Each charge has the lowest sites, shape and spin that were found for it, so a level may join states on unlike sites. Levels are thermodynamic. Stable charges, structures and unlabelled values are HSE06's. A level at or just beyond an edge is of a localised state, and may lie inside the real gap, above all where HSE06's is too narrow. Another functional's values are for the same charges, from its own valence band, and may lie outside its own gap. They're left out where no such state was obtained in it, or its lowest isn't counted. A state isn't counted if a carrier has over 30% of its weight spread on the far half of the atoms, so shallow, hydrogen-like levels are missing, and such a donor or acceptor shows as charged across the gap. Nor is one in which the host breaks down at an extreme charge, by joining its anions with more holes than the parts bring or by further atoms leaving their sites, though most that have a milder charge's shape do count, as do most pairs with v_O at +2. Such states weren't searched in full. A state's energy is its cell's less the perfect cell's, with its electrons exchanged at the valence band's top and no reservoir for its atoms. Its nearest atoms are in Å from its middle. An atom's moment is the spin in its share of the cell, which can be a neighbour's dangling bond's. A small v is a vacancy.", "notes_with_values_in_HSE06_unless_they_name_another_method": ["Some of these results are doubtful; see the notes after them."], "band_gap_eV": {"HSE06": 1.14, "r2SCAN": 0.77}, "binding_energies": {"at_fixed_charge": [{"reaction": "P_Si(+1) + v_Si(0) → P_Si–v_Si(+1)", "binding_eV": {"HSE06": 0.73, "r2SCAN": 0.82, "r2SCAN_in_the_large_cell": 0.87}}, {"reaction": "P_Si(+1) + v_Si(-1) → P_Si–v_Si(0)", "binding_eV": {"HSE06": 1.26, "r2SCAN": 1.23, "r2SCAN_in_the_large_cell": 1.26}}, {"reaction": "P_Si(+1) + v_Si(-2) → P_Si–v_Si(-1)", "binding_eV": {"HSE06": 1.47, "r2SCAN": 1.45, "r2SCAN_in_the_large_cell": 1.43}}], "by_fermi_level_in_HSE06": [{"fermi_level": "the valence band's top", "reaction": "P_Si(+1) + v_Si(+2) + 2 e⁻ → P_Si–v_Si(+1)", "binding_eV": {"HSE06": 0.49}}, {"fermi_level": "mid-gap", "reaction": "P_Si(+1) + v_Si(0) + e⁻ → P_Si–v_Si(0)", "binding_eV": {"HSE06": 1.13}}, {"fermi_level": "the conduction band's bottom", "reaction": "P_Si(+1) + v_Si(-2) → P_Si–v_Si(-1)", "binding_eV": {"HSE06": 1.47}}], "between_neutral_defects_in_HSE06": {"binding_eV": {"HSE06": 1.7}, "with_their_carriers_in_the_crystal": ["P_Si(+1)"]}, "further_apart_in_r2SCAN": {"charge": 1, "about": "Some pairings beyond nearest neighbours, on the nearest pair's kinds of site, each relaxed once at its spin, with no search. A negative energy means that it's bound more strongly.", "pairings": [{"sites_apart_Å": 3.85, "energy_above_the_nearest_pair_eV": {"r2SCAN": 0.68}}, {"sites_apart_Å": 4.52, "energy_above_the_nearest_pair_eV": {"r2SCAN": 0.77}}, {"sites_apart_Å": 5.45, "energy_above_the_nearest_pair_eV": {"r2SCAN": 0.77}}]}}, "stable_charges_in_HSE06": [1, 0, -1], "charge_transition_levels": [{"transition": "(+1/0)", "above_valence_band_eV": {"HSE06": 0.18, "r2SCAN": 0.05, "r2SCAN_in_the_large_cell": 0.09}, "below_conduction_band_in_HSE06_eV": 0.97}, {"transition": "(0/-1)", "above_valence_band_eV": {"HSE06": 0.78, "r2SCAN": 0.58, "r2SCAN_in_the_large_cell": 0.58}, "below_conduction_band_in_HSE06_eV": 0.36}], "parts_alone": {"P_Si": {"stable_charges_in_HSE06": [1], "charge_transition_levels": []}, "v_Si": {"stable_charges_in_HSE06": [2, 1, 0, -1, -2], "charge_transition_levels": [{"transition": "(+2/+1)", "above_valence_band_eV": {"HSE06": 0.09, "r2SCAN": -0.12, "r2SCAN_in_the_large_cell": -0.12}, "below_conduction_band_in_HSE06_eV": 1.05}, {"transition": "(+1/0)", "above_valence_band_eV": {"HSE06": 0.15, "r2SCAN": 0.06, "r2SCAN_in_the_large_cell": 0.08}, "below_conduction_band_in_HSE06_eV": 1.0}, {"transition": "(0/-1)", "above_valence_band_eV": {"HSE06": 0.71, "r2SCAN": 0.46, "r2SCAN_in_the_large_cell": 0.48}, "below_conduction_band_in_HSE06_eV": 0.43}, {"transition": "(-1/-2)", "above_valence_band_eV": {"HSE06": 0.99, "r2SCAN": 0.79, "r2SCAN_in_the_large_cell": 0.75}, "below_conduction_band_in_HSE06_eV": 0.16}]}}, "states": [{"method": "HSE06, with r²SCAN's change to the finer mesh in its energy", "charge": 1, "stable_for_fermi_levels_eV": [0.0, 0.18], "net_spin_μB": 0, "structure": "One P lies on a 4-fold site of Si, with 3 Si at 2.29 to 2.30 Å. A 4-fold site of Si is empty, 2.32 Å from the P.", "energy_eV": {"HSE06": 519.341}, "of_which_Kumagai_Oba_correction_eV": 0.033, "nearest_atoms": ["P -0.67 -0.67 0.67", "Si -0.44 1.87 -2.03", "Si 1.87 -0.44 -2.03", "Si 0.55 -2.04 2.04", "Si -2.04 0.55 2.04", "Si -2.04 -2.04 -0.57", "Si 2.14 2.14 0.73"]}, {"method": "HSE06, with r²SCAN's change to the finer mesh in its energy", "charge": 0, "stable_for_fermi_levels_eV": [0.18, 0.78], "net_spin_μB": 1, "structure": "One P lies on a 4-fold site of Si, with 3 Si at 2.29 to 2.30 Å. A 4-fold site of Si is empty, 2.32 Å from the P. Its largest moments, in μB, are 0.54 on Si.", "energy_eV": {"HSE06": 519.518}, "of_which_Kumagai_Oba_correction_eV": 0, "nearest_atoms": ["P -0.67 -0.67 0.67", "Si -0.33 1.72 -2.04", "Si 1.72 -0.33 -2.04", "Si -2.03 0.56 2.05", "Si 0.56 -2.03 2.05", "Si -2.04 -2.04 -0.57", "Si 2.06 2.06 0.68"], "next_state_found": {"method": "HSE06, with r²SCAN's change to the finer mesh in its energy", "higher_by_eV": {"HSE06": 0.11}, "net_spin_μB": 1, "structure": "One P lies on a 4-fold site of Si, with 3 Si at 2.29 to 2.30 Å. A 4-fold site of Si is empty, 2.31 Å from the P. Its largest moments, in μB, are 0.37 on Si, 0.34 on Si and -0.11 on Si."}}, {"method": "HSE06, with r²SCAN's change to the finer mesh in its energy", "charge": -1, "stable_for_fermi_levels_eV": [0.78, 1.14], "net_spin_μB": 0, "structure": "One P lies on a 4-fold site of Si, with 3 Si at 2.29 to 2.30 Å. A 4-fold site of Si is empty, 2.34 Å from the P.", "energy_eV": {"HSE06": 520.302}, "of_which_Kumagai_Oba_correction_eV": 0.149, "nearest_atoms": ["P -0.68 -0.67 -0.67", "Si -0.06 1.67 1.75", "Si 1.73 -0.41 2.10", "Si 1.77 2.05 -0.44", "Si 0.56 -2.03 -2.04", "Si -2.02 0.58 -2.05", "Si -2.03 -2.04 0.58"], "next_state_found": {"method": "HSE06, with r²SCAN's change to the finer mesh in its energy", "higher_by_eV": {"HSE06": 0.05}, "net_spin_μB": 2, "structure": "One P lies on a 4-fold site of Si, with 3 Si at 2.30 Å. A 4-fold site of Si is empty, 2.29 Å from the P. Its largest moments, in μB, are 0.37 on Si, 0.37 on Si and 0.37 on Si."}}, {"method": "HSE06, with r²SCAN's change to the finer mesh in its energy", "charge": -2, "stable_for_fermi_levels_eV": null, "net_spin_μB": 1, "structure": "One P lies on a 4-fold site of Si, with 3 Si at 2.29 to 2.30 Å. A 4-fold site of Si is empty, 2.30 Å from the P. Its largest moments, in μB, are 0.23 on Si and 0.23 on Si.", "energy_eV": {"HSE06": 521.589}, "of_which_Kumagai_Oba_correction_eV": 0.488}, {"method": "HSE06, with r²SCAN's change to the finer mesh in its energy", "charge": -3, "stable_for_fermi_levels_eV": null, "net_spin_μB": 0, "structure": "One P lies on a 4-fold site of Si, with 3 Si at 2.30 Å. A 4-fold site of Si is empty, 2.26 Å from the P.", "energy_eV": {"HSE06": 523.168}, "of_which_Kumagai_Oba_correction_eV": 1.008}], "search": {"charges_tried": [-3, -2, -1, 0, 1, 2, 3], "r2SCAN_relaxations_in_the_small_cell": 348, "r2SCAN_relaxations_in_the_main_cell": 67, "HSE06_relaxations": 12}, "host_crystal": {"lattice": "relaxed in r²SCAN", "primitive_cell_Å": ["0.0000 2.7221 -2.7221", "-2.7221 -2.7221 0.0000", "0.0000 2.7221 2.7221"], "atoms_Å": ["Si -2.0415 0.6805 -2.0416", "Si -0.6805 2.0416 2.0416"], "static_permittivity_in_r2SCAN_xx_yy_zz": [11.7, 11.7, 11.7], "supercells": {"small": {"atoms": 64, "nearest_image_Å": 10.9}, "main": {"atoms": 216, "nearest_image_Å": 16.3, "matrix": [[-3, -6, -3], [-3, 0, 3], [-3, 0, -3]], "k_point": [0.23, -0.23, -0.25]}, "large": {"atoms": 512, "nearest_image_Å": 21.8}}}, "notes_on_the_results": {"notes_with_values_in_HSE06_unless_they_name_another_method": ["P_Si–v_Si(-1) has another spin within 0.1 eV, so its spin is undecided.", "v_Si(0) has another spin within 0.1 eV, so its spin is undecided.", "v_Si(-1) has another spin within 0.1 eV, so its spin is undecided.", "v_Si(-2) has more of the host's atoms off their sites than at 0, so its further carriers may be held by the rearranged host as much as by the defect."]}, "run_times": ["search of many r²SCAN relaxations, four at a time, in the small cell, 12 runs (63 to 64 atoms): 532 to 927 s each on 16 vCPUs (AMD EPYC).", "r²SCAN relaxation, in the main cell, 71 runs: 70 to 458 s each on 8 vCPUs (AMD EPYC).", "HSE06 band edges, in the primitive cell (2 atoms): 7 s on 32 vCPUs (AMD EPYC).", "r²SCAN band edges, in the primitive cell, 2 runs (2 atoms): 6 to 14 s each on 32 vCPUs (AMD EPYC).", "HSE06 relaxation, in the main cell, 13 runs: 7 to 23 s each on one H100.", "r²SCAN single point, in the main cell on 2×2×2 k-points, 21 runs: 87 to 314 s each on 16 vCPUs (AMD EPYC).", "r²SCAN single point, in the main cell, 9 runs: 57 to 172 s each on 8 vCPUs (AMD EPYC).", "r²SCAN relaxation, in the large cell: 113 s on 32 vCPUs (AMD EPYC).", "r²SCAN relaxation, in the large cell, 4 runs: 9 to 17 s each on one H100."]}